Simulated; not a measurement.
{"series": "Capture at the levels of N_O in rutile GeO₂", "what_changes": "the charge", "about": "These values are gathered from the members' own records, and the series may have further members that aren't given here. A pair of members is compared in the methods that have both. The methods disagree on it if two put it in opposite orders, each by more than any stated margin, and it's otherwise too close to tell if one is within that margin. Signs are counted likewise. A percentage is null where the mean size is within the margin. Agreement between methods doesn't show that they're right.", "quantities": [{"quantity": "the level above the valence band, in eV", "methods_and_checks": ["DFT, in supercells of 120 to 224 sites, with the screened hybrid HSE06, r²SCAN with 1/ε∞ of exact exchange (DD-r²SCAN), the middle-range hybrid HISS and plain r²SCAN. Each has its own band edges and its own curves, along the line between the two charges' minima. A small v is a vacancy. HSE06's levels passed their lab check, missing 55 measured ones, mostly in Si, Ge and GaN, by 0.13 eV on average (10% of the gap), while HISS's and r²SCAN's failed it. HSE06's differences within a host missed by 0.14 eV, nearly their own mean size, its only three in oxides were about 0.4 eV too shallow, and no gate oxide or silicon nitride was checked."], "members": [{"member": "(+3/+2)", "note": "+3 is never the stable charge. +2 is never the stable charge. Its own record has further notes. In N_O(+3), N has left its site. It's outside the gap in r²SCAN. The search for starts, in HSE06 or r²SCAN, met a state well under its own lowest N_O(+3), at this charge or another, in which the host had rearranged further or another defect had formed. That state wasn't taken as a start.", "HSE06": 0.58, "DD-r²SCAN": 1.04, "HISS": 1.3, "r²SCAN": -0.62}, {"member": "(+2/+1)", "note": "+2 is never the stable charge. +1 is never the stable charge. Its own record has further notes. It's outside the gap in r²SCAN.", "DD-r²SCAN": 1.27, "HISS": 1.34, "r²SCAN": -0.39}, {"member": "(0/-1)", "HSE06": 2.23, "DD-r²SCAN": 2.99, "HISS": 2.96, "r²SCAN": 1.39}]}, {"quantity": "the mean of the two charges' relaxation energies, in eV", "methods_and_checks": ["DFT, in supercells of 120 to 224 sites, with the screened hybrid HSE06, r²SCAN with 1/ε∞ of exact exchange (DD-r²SCAN), the middle-range hybrid HISS and plain r²SCAN. Each has its own band edges and its own curves, along the line between the two charges' minima. A small v is a vacancy. These missed their lab check: 20 in HSE06, mostly in GaN, were too large by 0.17 eV on average (53% of their mean), as an offset and not a factor, though changes within a host were good to 28%."], "members": [{"member": "(+3/+2)", "note": "+3 is never the stable charge. +2 is never the stable charge. Its own record has further notes. In N_O(+3), N has left its site. HSE06's, DD-r²SCAN's, HISS's and r²SCAN's rest on an extended curve. In r²SCAN the relaxation energy of N_O(+3) is from a calculated point that the curves leave out, where the carrier has partly spread."}, {"member": "(+2/+1)", "note": "+2 is never the stable charge. +1 is never the stable charge. Its own record has further notes. HSE06's, DD-r²SCAN's and r²SCAN's rest on an extended curve.", "HSE06": 1.89, "DD-r²SCAN": 2.08, "HISS": 2.11, "r²SCAN": 1.64}, {"member": "(0/-1)", "HSE06": 1.18, "DD-r²SCAN": 1.25, "HISS": 1.29, "r²SCAN": 1.08}]}, {"quantity": "the classical barrier to capturing an electron, in eV, where the level is in the gap and the curves give one under 2.5", "methods_and_checks": ["DFT, in supercells of 120 to 224 sites, with the screened hybrid HSE06, r²SCAN with 1/ε∞ of exact exchange (DD-r²SCAN), the middle-range hybrid HISS and plain r²SCAN. Each has its own band edges and its own curves, along the line between the two charges' minima. A small v is a vacancy. These missed their lab check: half of 16 in HSE06 were 0.12 to 2.3 eV where the measured activation energy is under 0.09, so a high one doesn't show that the real capture is slow."], "members": [{"member": "(+3/+2)", "note": "+3 is never the stable charge. +2 is never the stable charge. Its own record has further notes. In N_O(+3), N has left its site. HSE06's is 0.1 to 0.2, by where the extension begins."}, {"member": "(+2/+1)", "note": "+2 is never the stable charge. +1 is never the stable charge. Its own record has further notes."}, {"member": "(0/-1)", "HSE06": 0.03, "r²SCAN": 0.0}]}, {"quantity": "the classical barrier to capturing a hole, in eV, where the level is in the gap and the curves give one under 2.5", "methods_and_checks": ["DFT, in supercells of 120 to 224 sites, with the screened hybrid HSE06, r²SCAN with 1/ε∞ of exact exchange (DD-r²SCAN), the middle-range hybrid HISS and plain r²SCAN. Each has its own band edges and its own curves, along the line between the two charges' minima. A small v is a vacancy. These missed their lab check: half of 16 in HSE06 were 0.12 to 2.3 eV where the measured activation energy is under 0.09, so a high one doesn't show that the real capture is slow."], "members": [{"member": "(+3/+2)", "note": "+3 is never the stable charge. +2 is never the stable charge. Its own record has further notes. In N_O(+3), N has left its site."}, {"member": "(+2/+1)", "note": "+2 is never the stable charge. +1 is never the stable charge. Its own record has further notes. DD-r²SCAN's and HISS's rest on an extended curve.", "DD-r²SCAN": 0.07, "HISS": 0.08}, {"member": "(0/-1)", "note": "HSE06's and r²SCAN's rest on an extended curve.", "r²SCAN": 0.03}]}]}